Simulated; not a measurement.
{"formula": "TcAlGe", "space_group": "I4mm", "property": "elastic stiffness", "method": {"name": "r²SCAN, from the stresses under strains of about 1% with the atoms relaxed, at 0 K", "program": "dft", "known_error": "In our tests of r²SCAN on semiconductors and insulators without moments, the bulk modulus was typically 6% from the measured one (167 crystals), and the shear modulus 4%, mostly too high (57)."}, "notes": ["The constants are the independent ones, in Voigt's notation, with x along a and y in the plane of a and b.", "The first three moduli are a polycrystal's, as Hill's means of Reuss's and Voigt's bounds, and they give the sound speeds and the Debye temperature. The hydrostatic bulk modulus is a single crystal's, in the limit of zero pressure. The minimum conductivity is Cahill's estimate of what vibrations alone would carry in the same solid fully disordered, at high temperature, and isn't the crystal's.", "An elastically stable crystal can still have unstable vibrations.", "The remaining notes are on the crystal's structure and ground state.", "In an intermetallic compound, boride, carbide or silicide of a transition metal, the gap in r²SCAN can be too wide as well as too narrow."], "values": {"bulk_modulus_GPa": 189, "shear_modulus_GPa": 150, "young_modulus_GPa": 356, "poisson_ratio": 0.19, "elastically_stable": true, "elastic_constants_GPa": {"C11": 351, "C12": 113, "C13": 102, "C33": 370, "C44": 172, "C66": 161}, "density_g_per_cm3": 7.75, "hydrostatic_bulk_modulus_GPa": 189, "bulk_modulus_bounds_GPa": [189, 189], "shear_modulus_bounds_GPa": [148, 152], "universal_anisotropy_index": 0.11, "bulk_over_shear_modulus": 1.26, "young_moduli_along_x_y_z_GPa": [301, 301, 325], "linear_compressibilities_along_x_y_z_per_TPa": [1.78, 1.78, 1.73], "longitudinal_sound_speed_km_per_s": 7.09, "transverse_sound_speed_km_per_s": 4.4, "mean_sound_speed_km_per_s": 4.85, "debye_temperature_K": 597, "minimum_lattice_thermal_conductivity_W_per_m_K": 1.5}, "structure": {"cell": {"a": 3.22, "c": 8.164}, "sites": [["Tc", "2a", 0, 0, 0], ["Al", "2a", 0, 0, 0.3323], ["Ge", "2a", 0, 0, 0.657]], "relaxed_in": "r²SCAN", "starting_structure": "a calculated one, made by putting other elements into a structure from the Materials Project or the Crystallography Open Database and relaxing it with the learned potential PET-OMat"}, "ground_state": {"method": "r²SCAN", "program": "dft", "energy_above_hull_meV_per_atom": 0, "magnetic_order": "none"}, "run_times": {"this_property": ["r²SCAN relaxation in a fixed cell for the elastic constants, 4 runs (3 atoms, 1,200 k-points): from 23 s (3 steps) to 33 s (2 steps) on 4 vCPUs (Intel Xeon), summing to 1.9 min."]}}